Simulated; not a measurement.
{"formula": "MgCdZn2O4", "space_group": "I-42m", "property": "band gap", "method": {"name": "HSE06, without phonons or spin–orbit coupling, but for the values that name the coupling", "program": "dft", "known_error": "In our tests on 31 oxides and halides of Zn, Cd, Ga, In, Ge, Sn or Sb, HSE06's gap was nearly always narrower than the measured one, by 0.55 eV on average."}, "values": {"band_gap_eV": 2.48, "gap_type": "direct", "valence_top_at": "Γ", "conduction_bottom_at": "Γ", "least_direct_gap_eV": 2.48, "band_gap_with_spin_orbit_eV": 2.48}, "structure": {"cell": {"a": 4.715, "c": 9.195}, "sites": [["Mg", "2a", 0, 0, 0], ["Cd", "2b", 0, 0, 0.5], ["Zn", "4d", 0, 0.5, 0.25], ["O", "8i", 0.2293, 0.2293, 0.1334]], "relaxed_in": "r²SCAN", "starting_structure": "a calculated one from the Alexandria database"}, "ground_state": {"method": "r²SCAN", "program": "dft", "energy_above_hull_meV_per_atom": 72, "band_gap_eV": 1.33, "magnetic_order": "none"}, "notes_on_the_results": {"notes": ["Spin–orbit coupling doesn't change the gap in r²SCAN on this structure, and so is taken not to change HSE06's."]}, "run_times": {"this_property": ["HSE06 single point with band energies (8 atoms, 147 k-points, bands at 2 k-points): 20 s on 16 vCPUs (AMD EPYC).", "r²SCAN+SOC single point with band energies (8 atoms, 5×5×5 k-mesh, with a search for the band edges over many further k-points): 12 s on 16 vCPUs (AMD EPYC).", "Together these used 8.5 vCPU-minutes.", "Of these, the runs added for a study of the band edges with spin–orbit coupling (methods run: r²SCAN+SOC) used 3.2 vCPU-minutes.", "A calculation may also rest on runs that weren't added for it."]}}